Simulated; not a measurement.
{"formula": "Sm2MoO6", "space_group": "C2/c", "property": "Bader charges", "method": {"name": "r²SCAN, with Bader's analysis of the density", "program": "our DFT code", "known_error": "In our tests on ten compounds of lanthanides with 4f in the core, our DFT code's charge on the lanthanide was 0.03 to 0.08 e higher than VASP's, and no other element's differed by more."}, "notes": ["Sites are numbered by element in the order of the structure's list, and are given only where an element's atoms differ by 0.05 e or more.", "A Bader charge is not an oxidation state: in a salt it's usually smaller, and in an alloy it also counts how the atoms share the space.", "Our own script averages the atoms' charges, and gives any maximum of the density on a bond between two like atoms of a non-metal or metalloid to those atoms.", "The remaining notes are on the crystal's structure and ground state.", "Sm is calculated as trivalent, with its 4f electrons held in the core, so their moment and levels are left out. Its PAW file is pslibrary's, regenerated with an added f projector that was set by agreement with VASP.", "Sm's empty 4f level may really lie below the conduction band, and narrow the gap.", "The gap in r²SCAN is usually too narrow, unless a real 4f level lies inside it."], "values": {"mean_charges_e": {"Sm": 2.24, "Mo": 2.8, "O": -1.21}, "charges_of_unlike_sites_e": {"Sm1": 2.21, "Sm2": 2.27, "Sm3": 2.24, "O1": -1.37, "O2": -1.11, "O3": -1.39, "O4": -1.14, "O5": -1.16, "O6": -1.11}, "mean_basin_volumes_Å3": {"Sm": 15.0, "Mo": 9.4, "O": 13.7}}, "structure": {"cell": {"a": 16.617, "b": 11.277, "c": 5.465, "beta": 108.17}, "sites": [["Sm", "4e", 0, 0.1098, 0.25], ["Sm", "4e", 0, 0.6336, 0.25], ["Sm", "8f", 0.1703, 0.1167, 0.8813], ["Mo", "8f", 0.1537, 0.3577, 0.4392], ["O", "8f", 0.0742, 0.2379, 0.5849], ["O", "8f", 0.0808, 0.4659, 0.4824], ["O", "8f", 0.0923, 0.017, 0.0795], ["O", "8f", 0.1063, 0.2796, 0.1388], ["O", "8f", 0.2276, 0.2981, 0.7337], ["O", "8f", 0.2325, 0.4457, 0.3618]], "relaxed_in": "r²SCAN", "starting_structure": "a calculated one from the Materials Project"}, "ground_state": {"method": "r²SCAN", "program": "our DFT code", "energy_above_hull_meV_per_atom": 0, "magnetic_order_without_4f_moments": "none"}, "run_times": {"this_property": ["Our DFT code, r²SCAN single point with Bader charges (36 atoms, 105 k-points): 36 s on 16 vCPUs (AMD EPYC)."]}}